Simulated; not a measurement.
{"formula": "BiVO4", "space_group": "Pnna", "property": "refractive index and optical absorption", "method": {"name": "r²SCAN by independent particles, moved to HSE06's gap, without excitons, local fields, phonons or spin–orbit coupling", "program": "dft", "known_error": "In our tests on 54 crystals with direct gaps over 1.2 eV, it missed the refractive index measured below the gap by 3% on average, while Abbe numbers were about a quarter too high, and absorption near the edge was often only half the measured."}, "notes": ["If p, d or f levels of Bi form a band edge, spin–orbit coupling mixes them, which can brighten a weak or forbidden transition, though not one that parity forbids.", "The onsets share the error of HSE06's gap. In our tests on 25 oxides of early transition metals to which it gave 2 to 4 eV, HSE06 missed the measured gap, mostly an edge of absorption, by 0.4 eV on average, and was usually too wide.", "Coordinates of k are in the reciprocal axes of the conventional cell."], "caution": "Some of these results are doubtful; see the notes after them.", "values": {"refractive_index_at_long_wavelengths": 2.43, "electronic_permittivity": 5.92, "refractive_index_at_589_nm": 2.57, "refractive_index_at_589_nm_by_polarisation": {"along a": 2.44, "along b": 2.62, "along c": 2.64}, "birefringence_at_long_wavelengths": 0.163, "birefringence_at_589_nm": 0.202, "abbe_number": 14, "onset_of_direct_absorption_at_1_per_μm_eV": 3.54, "onset_above_band_gap_eV": 0.21, "onset_of_direct_absorption_at_10_per_μm_eV": 3.78, "direct_absorption_at_589_nm_per_μm": 0, "efficiency_of_an_ideal_solar_cell_0.5_μm_thick_by_direct_absorption_percent": 1.0}, "measured": ["Measured on BiVO4 (phase not stated): refractive index 2.45 (single crystal, at 670 nm, mean refractive index).", "Measured on BiVO4 (phase not stated): refractive index 2.45 (at 670 nm, mean index)."], "structure": {"cell": {"a": 5.753, "b": 11.062, "c": 4.89}, "sites": [["Bi", "4c", 0.25, 0, 0.2215], ["V", "4d", 0.6735, 0.25, 0.25], ["O", "8e", 0.085, 0.1022, 0.9019], ["O", "8e", 0.1484, 0.6969, -0.0092]], "relaxed_in": "r²SCAN", "starting_structure": "a guess, made by putting other elements into a known structure and scaling its cell"}, "ground_state": {"method": "r²SCAN", "program": "dft", "energy_above_hull_meV_per_atom": 61, "magnetic_order": "none"}, "notes_on_the_results": {"notes": ["Every transition is moved up by 0.88 eV, which makes the least direct gap 3.54 eV, as in HSE06. The band gap in HSE06 is 3.33 eV, and without phonons nothing is absorbed between the two.", "The transition across r²SCAN's least direct gap, at a point near k = (0.22, 0, 0.24), is weak: its Kane energy 2|p|²/m is 0.16 eV, as a mean over polarisations (0.19 along a, 0.05 along b and 0.25 along c). That is summed over the 2 transitions within about 0.03 eV of the lowest. The first transition at that point whose mean Kane energy is 1 eV or more lies 0.91 eV higher.", "The polarisations' onsets lie close together: their spread, from where one reaches 1 per μm to where all do, is 0.01 eV.", "Up to 11 eV, the mean ε₂, smoothed by 0.1 eV, has peaks of 8.9 at 4.5 eV and 8.4 at 7.5 eV.", "Spin–orbit coupling, which is left out, narrows the least direct gap by 0.11 eV, and may move the onsets by as much.", "The remaining notes are on the crystal's structure and ground state.", "The crystal lies 61 meV per atom above another structure of this formula, one from the Materials Project in space group I4_1/a.", "Without spin–orbit coupling, a wide gap in r²SCAN of an oxide of Bi is typically within about 10% of the measured edge of absorption."]}, "run_times": {"this_property": ["HSE06 single point with band energies (24 atoms, 32 k-points, bands at 3 k-points): 41 s on 16 vCPUs (AMD EPYC).", "r²SCAN single point with independent-particle optics (24 atoms, 60 k-points, 30-point k-mesh for the optics, 193 bands, k·p interpolation between the k-points): 2.0 min on 4 vCPUs (AMD EPYC).", "r²SCAN single point with independent-particle optics (24 atoms, 60 k-points, 1 k-point for the optics, 57 empty bands): 36 s on 4 vCPUs (AMD EPYC).", "Together these used 21 vCPU-minutes."]}}